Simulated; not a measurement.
{"formula": "LaSc2Zr", "space_group": "P4/mmm", "property": "optical response and colour of a metal", "method": {"name": "r²SCAN", "program": "dft", "known_error": "In our tests on 21 metals, its reflectance near 633 nm missed the measured one by 4 percentage points in the median, but by 19 to 28 in copper, TiN and AuAl₂, and in an earlier test by 38 in VN."}, "notes": ["The spectrum is that of independent particles, without local fields or spin–orbit coupling. The free electrons' damping isn't calculated, but taken as 0.1 eV. The transitions between bands are smeared by 0.1 eV, and their lifetimes, which would smooth peaks and dips, are left out.", "A reflectance is a flat surface's at normal incidence, and the colour is that of its mirror reflection in daylight. They and ε are means over polarisations. The film is free-standing and has that mean ε, and the sunlight is AM1.5G. The sphere is far smaller than the wavelength, and a value for a range is a mean over photon energy.", "These are the figures of the magnetic order that is given, and can change much with that order. The plasma energy and colour can be far off if the moments are false. r²SCAN misplaces the f levels of La, so the transitions from or to them are unreliable.", "The lowest plasmon is taken as the first energy at which ε₁ rises through zero with an ε₂ under 2, or under 5 if that zero is sharp. The strongest peak of energy loss can lie far higher. Over 8 eV ε₁ often grazes zero, so the plasmon can be many eV wide, and another zero could have counted. Its energy hasn't been tested against measurement."], "caution": "The crystal's structure or ground state is in some doubt; see the notes after the results.", "structure": {"cell": {"a": 3.329, "c": 9.827}, "sites": [["La", "1a", 0, 0, 0], ["Sc", "2h", 0.5, 0.5, 0.2817], ["Zr", "1b", 0, 0, 0.5]], "relaxed_in": "r²SCAN", "starting_structure": "a calculated one from the Alexandria database"}, "values": {"unscreened_plasma_energy_of_free_electrons_eV": 3.46, "least_unscreened_plasma_energy_over_polarisations_eV": 1.82, "polarisation_of_plasmon_and_onset": "across c", "lowest_plasmon_eV": 12.61, "interband_onset_eV": null, "reflectance_percent": {"450 nm": 59, "550 nm": 63, "633 nm": 63, "650 nm": 62}, "permittivity_at_633_nm": {"ε1": -8.2, "ε2": 23}, "interband_ε2": {"0.5 eV": 79, "0.75 eV": 56, "1 eV": 39, "1.25 eV": 29, "1.5 eV": 28, "2 eV": 22, "3 eV": 9.6, "5 eV": 4.4}, "plasmonic_quality_−ε1/ε2_at_633_nm": 0.36, "colour_CIELAB": {"L*": 83, "a*": 1, "b*": 3, "C*": 3}, "sunlight_absorbed_by_an_opaque_piece_percent": 35, "daylight_through_a_10_nm_film_percent": 24, "width_of_hyperbolic_range_eV": 0.0, "absorption_of_a_small_sphere_in_water_um2_per_um3": {"400 to 700 nm": 18, "700 to 1350 nm": 4.8}, "mean_interband_ε2_from_800_to_2500_nm": 43}, "ground_state": {"method": "r²SCAN", "program": "dft", "energy_above_hull_meV_per_atom": 88, "magnetic_order": "antiferromagnetic", "kind_of_order_is_decided_in_this_method": false}, "notes_on_the_results": {"notes": ["The free electrons' plasma energy is 3.46 eV (4.0 across c and 1.8 along c). The plasmon is given for light polarised across c, where the crystal conducts best. With the transitions between bands, the lowest plasmon lies at 12.61 eV, where that polarisation's ε₁ rises through zero and ε₂, with the free electrons' part, is 0.54.", "For light polarised across c, the ε₂ of the transitions between bands is already over 1 at 0.3 eV, the lowest energy that is looked at, so no onset is given. A clear window, in which it stays under 1 just above the plasmon, is looked for only where the plasmon lies under 5 eV.", "At 633 nm, depending on the polarisation, it reflects 60% across c and 69% along c, a contrast of 8 points by the unrounded values.", "The absorption of a small sphere of it in water has no strong, clear peak between 0.5 and 5 eV, but rises to 123 μm² per μm³ by 5 eV. The sphere's plasmon needs ε₁ near −3.5 and a small ε₂.", "From 0.31 eV to 1.35 eV, ε₁ is negative for one polarisation and positive for another. But to count as hyperbolic it has to be larger in size than ε₂ in both, and no such range is 0.05 eV wide. Within that stretch it comes nearest at 0.52 eV, where ε is −51 + 94i across c and 15 + 70i along c.", "The remaining notes are on the crystal's structure and ground state.", "The magnetic order is undecided, since the lowest states are too close to rank with confidence. DFT often gives a metal weak moments that the real one lacks, so this one's may not be real."]}, "run_times": {"this_property": ["r²SCAN single point with independent-particle optics (8 atoms, 968 k-points, 162 bands, k·p interpolation between the k-points, spin-polarised): 1.8 min on 16 vCPUs (AMD EPYC)."]}}